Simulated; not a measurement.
{"formula": "RbGe2Cl5", "space_group": "Cmcm", "property": "relaxed structure and formation energy", "method": {"name": "r²SCAN+rVV10", "program": "dft", "known_error": "On layered crystals in our tests, it missed measured formation enthalpies by 0.08 eV per atom and volumes by 1.9% on average. Its competing phases and elements may have used any of our builds. Put on one zero, their energies agreed within 0.13 meV per atom in nine of ten, but about one magnetic run in fifty ended in another state."}, "notes": ["A learned potential took the relaxation's first steps, and DFT finished it. No distortion of lower symmetry was looked for, except any that an order of spins or orbitals brings, so the crystal may be unstable against one.", "The hull is built from a list of measured and predicted phases of these elements, in the same method. Most of those were relaxed by a learned potential and then loosely by DFT, which in a few left the potential's cell as it was.", "A label such as Cl1 counts that element's sites, in the structure's order.", "The formation energy is relative to bcc Rb, diamond Ge and Cl₂ molecules.", "Our list of phases has no other structure of this formula, so none was compared.", "The gap of a halide in r²SCAN+rVV10 is typically 25 to 35% too narrow, by our tests."], "values": {"formation_energy_eV_per_atom": -1.286, "energy_above_hull_meV_per_atom": 53, "cohesive_energy_eV_per_atom": 3.23, "band_gap_eV": 2.33, "gap_is_direct": false, "least_direct_gap_eV": 2.34, "density_g_per_cm3": 3.09, "volume_Å3_per_atom": 27.42, "magnetic_order": "none", "dimensions_of_bonding": 2, "is_polar": false, "nearest_neighbours_Å": {"Ge–Cl": 2.39, "Rb–Cl": 3.29}, "neighbours": {"Rb": "9 Cl at 3.29 to 3.62 Å", "Ge": "5 Cl at 2.39 to 2.77 Å [GeCl₅ square pyramid; 1 more Cl at 3.19 Å]", "Cl1": "2 Ge at 2.61 Å (155° apart) and 3 Rb (1 at 3.36 and 2 at 3.62 Å)", "Cl2": "2 Ge at 2.63 Å (176° apart) and 1 Rb at 3.29 Å", "Cl3": "2 Ge at 2.39 and 2.77 Å (97° apart) and 2 Rb at 3.31 Å"}, "shortest_distances_of_other_pairs_Å": {"Ge–Ge": 3.87}, "lowest_mixture_of_other_formulas": [{"formula": "RbGeCl3", "space_group": "P2_1/m", "share_of_atoms": 0.625, "formation_energy_eV_per_atom": -1.565, "structure_is_from": "the Materials Project"}, {"formula": "GeCl4", "space_group": "P2_1/c", "share_of_atoms": 0.312, "formation_energy_eV_per_atom": -1.155, "structure_is_from": "the Materials Project"}, {"formula": "Ge", "share_of_atoms": 0.062}], "energy_above_that_mixture_meV_per_atom": 53}, "structure": {"cell": {"a": 5.257, "b": 11.704, "c": 14.262}, "sites": [["Rb", "4c", 0, 0.0241, 0.25], ["Ge", "8f", 0, 0.3593, 0.0709], ["Cl", "4c", 0, 0.3116, 0.25], ["Cl", "8f", 0, 0.1414, 0.5637], ["Cl", "8f", 0, 0.4427, 0.6111]], "relaxed_in": "r²SCAN+rVV10", "before_relaxation": {"source": "a calculated one from the Alexandria database", "space_group": "Cmcm", "cell": {"a": 5.357, "b": 12.377, "c": 14.246}, "sites": [["Rb", "4c", 0, 0.0234, 0.25], ["Ge", "8f", 0, 0.3604, 0.0688], ["Cl", "4c", 0, 0.3097, 0.25], ["Cl", "8f", 0, 0.1493, 0.5604], ["Cl", "8f", 0, 0.4496, 0.6118]]}}, "notes_on_the_results": {"notes": ["Through its 5 Cl, Ge shares an edge with 1 Ge, and corners with 3 Ge (Ge–Cl–Ge 155 to 176°). That count leaves out Rb.", "The strongest bonds, judged by their lengths, form layers, and the shortest contact between those is Ge–Cl at 2.77 Å.", "No moments survive from a start with parallel spins.", "The band gap is indirect, from the zone-boundary point k = (0.5, 0.5, 0) to a point near k = (0.5, 0, 0). At their nearest, the two edges' k-points lie 0.27 Å⁻¹ apart. The least direct gap lies at a point near k = (0.5, 0, 0). Here k is in the reciprocal axes of the conventional cell."]}, "run_times": {"relaxation_and_ground_state": ["The learned potential PET-MAD, first guess at the structure, which DFT may not use (16 atoms): 10 s on 4 vCPUs (AMD EPYC).", "r²SCAN+rVV10 single point (16 atoms, 24 k-points, spin-polarised): 57 s on 4 vCPUs (Intel Xeon).", "r²SCAN+rVV10 relaxation, 2 runs (16 atoms): 24 s (96 k-points, 3 steps) and 29 s (24 k-points, 7 steps) on 16 vCPUs (Intel Xeon).", "r²SCAN+rVV10 single point with band energies (16 atoms, 24 k-points, bands at 35 k-points): 10 s on 16 vCPUs (Intel Xeon).", "r²SCAN+rVV10 single point with band energies (16 atoms, 24 k-points, bands at 15 k-points): 23 s on 4 vCPUs (Intel Xeon).", "Together these used 23 vCPU-minutes."]}}